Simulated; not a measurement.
{"formula": "Sc2Pd9Sn", "space_group": "P4/mmm", "property": "orbital make-up of the electronic states", "method": {"name": "r²SCAN, with Löwdin's projections of the states", "program": "our DFT code", "known_error": "In our tests on 61 crystals, our DFT code and VASP agreed within 0.05 eV on a centre and 1 point on a share nine times in ten, but another choice of orbitals often changes a share by 10 to 60% of itself, and typically moves a centre by 0.1 eV, or by 0.3 for an early metal's d and 0.7 for a metal's p."}, "notes": ["Our DFT code projects the states on free atoms' orbitals, made orthogonal by Löwdin's method, and our own script averages over energy, so counts and shares are approximate.", "A shell's centre is the mean energy of the middle 80% of its filled states, over all its element's atoms, and its marks are the means around their 10% and 90% points. Its count includes its share of the bonds, so a formally empty shell has one too.", "Energies are from the Fermi level, and states are counted down to −12 eV, or −17 for Sc 3d, Sn 5s and Sn 5p. A shell may have gaps between its marks, so its centre is a mean and needn't be a level. Weight in a distant band can pull a mark far out, and the centre too.", "Densities of states are of both spins, and are converged to about 5%, except beside narrow peaks and in dips. Those at the Fermi level are averaged over about 0.1 eV, so beside a steep edge they take in its tail.", "The rest of the states lies in shells that aren't named, such as most elements' outer s, or in no orbital, as between the atoms. Most metals' empty p shells aren't projected on, so their neighbours' counts and shares take in part of that weight.", "The d shell of Sc is wide enough to take in part of the neighbours' states, so its weight in the filled states and at the Fermi level can be too high.", "These states are calculated without spin–orbit coupling, which would split Sn 5p."], "values": {"filled_shells": {"Sc 3d": {"electrons_per_atom": 1.7, "centre_eV": -2.54, "lower_mark_eV": -4.5, "upper_mark_eV": -0.5}, "Pd 4d": {"electrons_per_atom": 9.3, "centre_eV": -2.71, "lower_mark_eV": -4.4, "upper_mark_eV": -0.9}, "Sn 5s": {"electrons_per_atom": 1.4, "centre_eV": -7.5, "lower_mark_eV": -9.5, "upper_mark_eV": -0.9}, "Sn 5p": {"electrons_per_atom": 2.4, "centre_eV": -4.28, "lower_mark_eV": -5.8, "upper_mark_eV": -1.2}}, "states_at_the_fermi_level_per_eV_per_atom": 0.48, "mean_states_per_eV_per_atom_in_ranges_from_the_fermi_level": {"−1.5 to 0 eV": 1.08, "−0.3 to 0 eV": 0.77, "0 to 0.3 eV": 0.27, "0 to 1.5 eV": 0.26}, "shares_at_the_fermi_level_percent": {"Pd 4d": 60, "Sc 3d": 11, "Sn 5p": 5, "Sn 5s": 1, "the rest": 22}, "states_at_the_fermi_level_per_eV_per_atom_of_its_element": {"Sc 3d": 0.33, "Pd 4d": 0.38, "Sn 5s": 0.081, "Sn 5p": 0.3}}, "structure": {"cell": {"a": 3.993, "c": 11.894}, "sites": [["Sc", "2g", 0, 0, 0.3345], ["Pd", "1c", 0.5, 0.5, 0], ["Pd", "2e", 0, 0.5, 0.5], ["Pd", "2h", 0.5, 0.5, 0.3333], ["Pd", "4i", 0, 0.5, 0.1676], ["Sn", "1a", 0, 0, 0]], "relaxed_in": "r²SCAN", "starting_structure": "a calculated one from the Alexandria database"}, "ground_state": {"method": "r²SCAN", "program": "our DFT code", "energy_above_hull_meV_per_atom": 0, "magnetic_order": "none"}, "notes_on_the_results": {"notes": ["Within 1.5 eV of the Fermi level the density of states, per eV and atom and averaged over about 0.1 eV, is highest (1.83) at the lower end of that range. Within 1.5 eV of the Fermi level it is lowest (0.15) at +0.40 eV."]}, "run_times": {"this_property": ["Our DFT code, r²SCAN single point with density of states (12 atoms, 243 k-points, 1,734-point k-mesh for the density of states): 25 s on 16 vCPUs (AMD EPYC)."]}}